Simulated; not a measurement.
{"formula": "YZr2F11", "space_group": "Ibam", "property": "relaxed structure and formation energy", "method": {"name": "r²SCAN", "program": "dft", "known_error": "On oxides and halides in our tests, it missed measured formation enthalpies by 0.07 eV per atom and volumes by 1% on average. Its competing phases and elements may have used any of our builds. Put on one zero, their energies agreed within 0.13 meV per atom in nine of ten, but about one magnetic run in fifty ended in another state."}, "notes": ["A learned potential took the relaxation's first steps, and DFT finished it. No distortion of lower symmetry was looked for, except any that an order of spins or orbitals brings, so the crystal may be unstable against one.", "The hull is built from a list of measured and predicted phases of these elements, in the same method. Most of those were relaxed by a learned potential and then loosely by DFT, which in a few left the potential's cell as it was.", "In our tests the cohesive energies of 22 transition metals missed by 0.4 eV per atom on average, and a compound carries its elements' errors in proportion.", "A label such as F1 counts that element's sites, in the structure's order.", "The formation energy is relative to hcp Y (ferromagnetic in r²SCAN, unlike the real metal; the moments lower that metal by about 40 meV per Y atom), ω-Zr (lower in r²SCAN than its usual form) and F₂ molecules.", "Our list of phases has no other structure of this formula, so none was compared.", "The gap of a halide in r²SCAN is typically 25 to 35% too narrow, by our tests."], "structure": {"cell": {"a": 7.747, "b": 9.923, "c": 10.594}, "sites": [["Y", "4a", 0, 0, 0.25], ["Zr", "8j", 0.1369, 0.3184, 0], ["F", "4d", 0.5, 0, 0], ["F", "8j", 0.1286, 0.7174, 0], ["F", "16k", 0.101, 0.1804, 0.14], ["F", "16k", 0.2286, 0.0752, 0.3671]], "relaxed_in": "r²SCAN", "before_relaxation": {"source": "a calculated one from the Alexandria database", "space_group": "Ibam", "cell": {"a": 7.853, "b": 10.036, "c": 10.748}, "sites": [["Y", "4a", 0, 0, 0.25], ["Zr", "8j", 0.1378, 0.318, 0], ["F", "4d", 0.5, 0, 0], ["F", "8j", 0.1278, 0.7166, 0], ["F", "16k", 0.1007, 0.1791, 0.1393], ["F", "16k", 0.2289, 0.0759, 0.3666]]}}, "values": {"formation_energy_eV_per_atom": -4.162, "energy_above_hull_meV_per_atom": 9, "cohesive_energy_eV_per_atom": 5.96, "band_gap_eV": 6.63, "gap_is_direct": false, "least_direct_gap_eV": 6.69, "density_g_per_cm3": 3.92, "volume_Å3_per_atom": 14.54, "magnetic_order": "none", "dimensions_of_bonding": 3, "is_polar": false, "nearest_neighbours_Å": {"Zr–F": 2.04, "Y–F": 2.27}, "neighbours": {"Y": "8 F (4 at 2.27 and 4 at 2.29 Å) [YF₈ square antiprism]", "Zr": "7 F at 2.04 to 2.09 Å", "F1": "2 Zr at 2.09 Å (180° apart)", "F2": "2 Zr at 2.08 and 2.09 Å (161° apart)", "F3": "1 Zr at 2.04 Å and 1 Y at 2.27 Å", "F4": "1 Zr at 2.05 Å and 1 Y at 2.29 Å"}, "lowest_mixture_of_other_formulas": [{"formula": "ZrF4", "space_group": "P2_1/c", "share_of_atoms": 0.714, "formation_energy_eV_per_atom": -4.045, "structure_is_from": "the Materials Project"}, {"formula": "YF3", "space_group": "Pnma", "share_of_atoms": 0.286, "formation_energy_eV_per_atom": -4.486, "structure_is_from": "the Materials Project"}], "energy_above_that_mixture_meV_per_atom": 9}, "notes_on_the_results": {"notes": ["Through its 8 F, Y shares corners with 8 Zr. Through its 7 F, Zr shares corners with 4 Y and 3 Zr.", "The relaxed crystal is itself among the listed phases, one built by analogy with a form of NdZr₂F₁₁.", "No moments survive from a start with parallel spins.", "The band gap is indirect, from a point near k = (0.67, 0, 0) to Γ. The least direct gap lies at the zone-boundary point k = (0, 0, 1). Here k is in the reciprocal axes of the conventional cell."]}, "run_times": {"relaxation_and_ground_state": ["The learned potential PET-MAD, first guess at the structure, which DFT may not use (28 atoms): 18 s on 4 vCPUs (AMD EPYC).", "r²SCAN single point (28 atoms, 3×3×3 k-mesh, spin-polarised): 24 s on 4 vCPUs (AMD EPYC).", "r²SCAN single point (28 atoms, 96 k-points): 11 s on 16 vCPUs (AMD EPYC).", "r²SCAN relaxation (28 atoms, 3×3×3 k-mesh, 5 steps): 15 s on 16 vCPUs (AMD EPYC).", "r²SCAN single point with band energies, 2 runs (28 atoms, 3×3×3 k-mesh): 11 s (bands at 25 k-points) and 18 s (bands at 46 k-points) on 16 vCPUs (AMD EPYC).", "Together these used 17 vCPU-minutes."]}}